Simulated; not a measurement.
{"formula": "CdS", "space_group": "Fm-3m", "property": "core-level binding energy in X-ray photoemission", "of": {"line": "S 2p3/2"}, "method": {"name": "HSE06 without the valence electrons' spin–orbit coupling, with a core electron taken out of one atom in a supercell of 32 atoms, and the valence electrons relaxed (ΔSCF)", "program": "dft", "known_error": "In our tests without moments, this calculation in HSE06 missed 25 measured lines of B to Ti by 0.45 eV on average, mostly on the low side."}, "notes": ["The hole leaves the supercell charged. The DFT code adds 0.31 eV for its periodic images, with the electrons' permittivity of 7.8 that it gives in r²SCAN.", "Counted from the valence band's top, an energy tells as much of that top as of the atom's charge, and a spectrum that is counted from the Fermi level would lie higher.", "The energies are the calculation's own, with no measured line to set their scale. In the supercell, the DFT code's search for a lower state of the electrons was off. Satellites, vibrations and surfaces are left out.", "The remaining notes are on the crystal's structure and ground state.", "A real form can lie above another if it is made at high pressure or temperature. DFT can also misrank two forms, as r²SCAN puts rutile above anatase, and hcp Co above bcc."], "caution": "The crystal's structure or ground state is in some doubt; see the notes after the results.", "structure": {"cell": {"a": 5.453}, "sites": [["Cd", "4a", 0, 0, 0], ["S", "4b", 0.5, 0.5, 0.5]], "relaxed_in": "r²SCAN", "starting_structure": "a calculated one from the Materials Project"}, "values": {"binding_energy_from_the_valence_band_top_eV": 159.77, "counted_from": "the valence band's top"}, "ground_state": {"method": "r²SCAN", "program": "dft", "energy_above_hull_meV_per_atom": 80, "magnetic_order": "none"}, "notes_on_the_results": {"notes": ["The same calculation in plain r²SCAN gives 162.15 eV. Part of that difference is the core's own, and alike in all of the element's crystals.", "The remaining notes are on the crystal's structure and ground state.", "The crystal lies 80 meV per atom above another structure of this formula, a measured one (COD 1011054) in space group P6_3mc.", "At its size, the gap in r²SCAN is typically 20 to 40% too narrow, by our tests, and can be under half the real one."]}, "run_times": {"this_property": ["HSE06 single point (2 atoms, 432 k-points): 6 s on 16 vCPUs (AMD EPYC).", "r²SCAN DFPT permittivity and Born charges with their ground state (2 atoms, 9×9×9 k-mesh, 10×10×10 k-mesh for the field's response in a reduced basis): 34 s on 4 vCPUs (AMD EPYC).", "pydefect, image-charge correction: 2 s on 4 vCPUs (Intel Xeon).", "HSE06 ΔSCF core-level binding energy from a ground state and a spin-polarised core-hole run (32 atoms, 3×3×3 k-mesh): 3.9 min on 16 vCPUs (AMD EPYC).", "r²SCAN single point (2 atoms, 432 k-points): 1 s on 4 vCPUs (AMD EPYC).", "r²SCAN ΔSCF core-level binding energy from a ground state and a spin-polarised core-hole run (32 atoms, 3×3×3 k-mesh): 11 s on 16 vCPUs (AMD EPYC).", "Together these used 69 vCPU-minutes."]}}